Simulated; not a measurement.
{"formula": "PuWC2", "space_group": "Pnma", "property": "relaxed structure and formation energy", "method": {"name": "r²SCAN", "program": "dft", "known_error": "On compounds of Pa to Cm in our tests, with or without rVV10, it missed over 50 measured formation enthalpies by 0.07 to 0.08 eV per atom and 147 volumes by 2.2% on average."}, "notes": ["A learned potential took the relaxation's first steps, and DFT finished it. No distortion of lower symmetry was looked for, except any that an order of spins or orbitals brings, so the crystal may be unstable against one.", "The values with spin–orbit coupling rest on a further run, with no atom moved and the spins started along c. All the others leave it out. With Pa to Cm we haven't tested the coupling's effect on the formation energy against measurement, and it can differ much between functionals and between programs.", "The hull is built from a list of measured and predicted phases of these elements, in the same method. Most of those were relaxed by a learned potential and then loosely by DFT, which in a few left the potential's cell as it was.", "In our tests the cohesive energies of 22 transition metals missed by 0.4 eV per atom on average, and a compound carries its elements' errors in proportion.", "In our tests the cohesive energies of Th to Cm missed by up to 1 eV per atom.", "The density takes Pu's mass number as 244.", "A label such as C1 counts that element's sites, in the structure's order.", "Our list of phases has no other structure of this formula, so none was compared.", "A partly filled 5f shell has several states in r²SCAN, and a calculation can end in one that is up to 0.1 eV per atom above the lowest, with another gap and another ranking of the magnetic orders. In our tests, r²SCAN's volumes for metals with moments on plutonium ran from 6% too small to 10% too large.", "The moments on plutonium are the spins alone, without the orbital moment, which opposes the spin and is usually as large or larger. The real moments on plutonium, and their order, may be quite different, and in many such metals they vanish.", "Plutonium has no stable isotope, so this crystal is radioactive.", "r²SCAN can give a metal moments that are too large, or that the real one lacks, and can choose the wrong order."], "caution": "Some of these results are doubtful; see the notes after them.", "values": {"formation_energy_eV_per_atom": -0.293, "energy_above_hull_meV_per_atom": 0, "cohesive_energy_eV_per_atom": 6.9, "band_gap_eV": 0.0, "states_at_fermi_level_per_eV_per_atom": 0.2, "unenhanced_sommerfeld_coefficient_mJ_per_K2_per_mol_of_atoms": 0.48, "density_g_per_cm3": 14.37, "volume_Å3_per_atom": 13.05, "magnetic_order": "antiferromagnetic", "kind_of_order_is_decided_in_this_method": true, "net_moment_μB_per_formula_unit": 0.0, "formation_energy_with_spin_orbit_eV_per_atom": -0.325, "band_gap_with_spin_orbit_eV": 0.0, "states_at_fermi_level_with_spin_orbit_per_eV_per_atom": 0.32, "dimensions_of_bonding": 3, "is_polar": false, "nearest_neighbours_Å": {"W–C": 2.1, "Pu–C": 2.41}, "neighbours": {"Pu": "7 C at 2.41 to 2.64 Å, 7 W at 3.23 to 3.39 Å and 4 Pu (2 at 3.37 and 2 at 3.56 Å)", "W": "5 C at 2.10 to 2.22 Å, 4 W (2 at 3.01 and 2 at 3.37 Å) and 7 Pu at 3.23 to 3.39 Å [WC₅ trigonal bipyramid]", "C1": "2 W at 2.11 and 2.12 Å (179° apart) and 4 Pu (2 at 2.50 and 2 at 2.53 Å)", "C2": "3 W (2 at 2.10 and 1 at 2.22 Å) and 3 Pu (1 at 2.41 and 2 at 2.64 Å)"}, "lowest_mixture_of_other_formulas": [{"formula": "Pu2W2C3", "space_group": "C2/m", "share_of_atoms": 0.583, "formation_energy_eV_per_atom": -0.267, "structure_is_from": "the Materials Project"}, {"formula": "PuC2", "space_group": "C2/m", "share_of_atoms": 0.25, "formation_energy_eV_per_atom": -0.261, "structure_is_from": "the Materials Project"}, {"formula": "WC", "space_group": "P-6m2", "share_of_atoms": 0.167, "formation_energy_eV_per_atom": -0.177, "structure_is_from": "the Materials Project"}], "energy_above_that_mixture_meV_per_atom": -43}, "structure": {"cell": {"a": 5.735, "b": 3.37, "c": 10.805}, "sites": [["Pu", "4c", 0.0775, 0.25, 0.1392], ["W", "4c", 0.4134, 0.25, 0.8944], ["C", "4c", 0.1661, 0.25, 0.7493], ["C", "4c", 0.2254, 0.25, 0.4833]], "relaxed_in": "r²SCAN", "before_relaxation": {"source": "a calculated one from the Materials Project", "space_group": "Pnma", "cell": {"a": 5.698, "b": 3.292, "c": 10.936}, "sites": [["Pu", "4c", 0.085, 0.25, 0.1397], ["W", "4c", 0.4131, 0.25, 0.8931], ["C", "4c", 0.1617, 0.25, 0.7546], ["C", "4c", 0.2361, 0.25, 0.4893]]}}, "notes_on_the_results": {"notes": ["The states at the Fermi level are averaged over about 0.1 eV. Its bands overlap so little that this average may be what gives it most of them, so they and the Sommerfeld coefficient are only rough.", "Through its 7 C, Pu shares faces with 2 Pu, edges with 4 Pu and 7 W, and corners with 4 Pu and 3 W. Through its 5 C, W shares edges with 7 Pu and 2 W, and corners with 3 Pu and 4 W (W–C–W 107 to 179°).", "The formation energy is relative to distorted δ-Pu (not its usual form, antiferromagnetic in r²SCAN, unlike the real metal), bcc W and graphite.", "The relaxed crystal is itself among the listed phases, one from the Materials Project, and the Materials Project or the COD lists a sample in its space group.", "It has no gap, as the valence and conduction bands overlap, by at least 0.06 eV. DFT can miss strong correlation in the 5f bands of plutonium, so the real states at the Fermi level may be quite different.", "With spin–orbit coupling it has no gap, as the valence and conduction bands overlap by at least 0.05 eV. Without it there is none, as they overlap by at least 0.06 eV. The two overlaps come from different k-points, so a change in them needn't all be the coupling's."]}, "run_times": {"relaxation_and_ground_state": ["r²SCAN single point (16 atoms, 60 k-points, spin-polarised): 7.2 min on 4 vCPUs (AMD EPYC).", "r²SCAN single point, 12 runs (spin-polarised): from 33 s (16 atoms, 216 k-points, light settings) to 2.6 min (32 atoms, 108 k-points, light settings) on 16 vCPUs, summing to 16 min.", "r²SCAN single point (32 atoms, 108 k-points, spin-polarised, light settings): 8.2 min on 32 vCPUs (AMD EPYC).", "r²SCAN relaxation, with its SCF unconverged (16 atoms, 216 k-points, spin-polarised): 99 s on 16 vCPUs (AMD EPYC).", "r²SCAN relaxation, 2 runs (16 atoms, spin-polarised): 5.7 min (210 k-points, 8 steps) and 21 min (216 k-points, 11 steps) on 16 vCPUs (AMD EPYC).", "r²SCAN single point with band energies, 3 runs (16 atoms, 448 k-points, spin-polarised): from 2.7 min (bands at 26 k-points) to 4.2 min (bands at 620 k-points) on 16 vCPUs (AMD EPYC), summing to 10 min.", "r²SCAN single point with density of states (16 atoms, 135 k-points, 1,080-point k-mesh for the density of states, spin-polarised): 94 s on 16 vCPUs (AMD EPYC).", "r²SCAN+SOC single point with density of states (16 atoms, 135 k-points, 1,080-point k-mesh for the density of states): 8.5 min on 16 vCPUs (AMD EPYC).", "r²SCAN+SOC single point with band energies (16 atoms, 135 k-points, bands at 16 k-points): 4.0 min on 16 vCPUs (AMD EPYC).", "Together these used 23 vCPU-hours."]}}